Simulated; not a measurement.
{"formula": "LiTl3Mo2O8", "space_group": "P6_3mc", "property": "phonon spectrum", "method": {"name": "harmonic phonons by finite displacements in r²SCAN", "program": "The DFT code for the forces and phonopy 4.13 for the interpolation, with our own scripts for the force constants and sums", "known_error": "In our tests of r²SCAN on insulators without moments, the highest optical frequency at Γ, without any longitudinal shift, was typically 1.3% from the measured one (91 crystals) and the entropy at 298 K 1.2% (62), with nine in ten within about 6 and 4%, but one soft polar mode was 30% too low."}, "notes": ["The force constants are from frozen waves at 4 distinct wavevectors, on a superlattice that is at least 12 Å across.", "The LO–TO splitting is from Born charges and ε∞ found by perturbation theory with r²SCAN.", "The sums over the modes are given whether or not the crystal survives to each temperature, and leave out anharmonicity and thermal expansion.", "An instability between the calculated wavevectors could be missed, as could a weak one to a uniform strain.", "The Debye temperature is that of a Debye spectrum with the same mean frequency, and can lie far from the usual one, which rests on the sound waves.", "Wavevectors q are in the reciprocal axes of the conventional cell.", "The vibrations are calculated without spin–orbit coupling, which can shift them with such heavy atoms.", "The remaining notes are on the crystal's structure and ground state.", "In a wide-gap oxide of Ti, V, Nb, Ta, Mo or W, the gap in r²SCAN is typically 0 to 15% below the measured edge of absorption, by our tests.", "With spin–orbit coupling a gap in r²SCAN is usually too narrow, so it needn't be nearer the real one than the gap without."], "caution": "Some of these results are doubtful; see the notes after them.", "structure": {"cell": {"a": 6.007, "c": 15.779}, "sites": [["Li", "2b", "1/3", "2/3", 0], ["Tl", "2a", 0, 0, 0.1021], ["Tl", "2a", 0, 0, 0.3575], ["Tl", "2b", "1/3", "2/3", 0.199], ["Mo", "2b", "1/3", "2/3", 0.5023], ["Mo", "2b", "1/3", "2/3", 0.7724], ["O", "2b", "1/3", "2/3", 0.391], ["O", "2b", "1/3", "2/3", 0.8824], ["O", "6c", 0.1711, 0.8289, 0.7366], ["O", "6c", 0.4932, 0.5068, 0.5421]], "relaxed_in": "r²SCAN", "starting_structure": "a measured one from the Crystallography Open Database"}, "values": {"has_imaginary_modes": null, "highest_frequency_cm-1": 979, "optical_frequencies_at_gamma_cm-1": [7, 7, 22, 22, 29, 29, 32, 32, 35, 38, 38, 42, 46, 46, 48, 48, 48, 60, 62, 62, 62, 76, 76, 77, 78, 78, 82, 82, 94, 96, 96, 107, 107, 113, 119, 119, 122, 128, 128, 289, 289, 292, 292, 294, 294, 299, 299, 310, 310, 310, 310, 323, 323, 325, 325, 332, 338, 349, 364, 438, 438, 438, 438, 513, 520, 781, 781, 782, 782, 807, 807, 807, 807, 837, 866, 868, 884, 910, 912, 964, 979], "frequencies_at_zone_boundary_cm-1": {"A": [6, 6, 6, 6, 24, 24, 24, 24, 29, 29, 36, 36, 36, 36, 42, 42, 47, 47, 47, 47, 62, 62, 71, 71, 77, 77, 77, 77, 82, 82, 93, 93, 100, 100, 100, 100, 120, 120, 125, 125, 125, 125, 290, 290, 290, 290, 297, 297, 297, 297, 310, 310, 310, 310, 324, 324, 324, 324, 341, 341, 360, 360, 438, 438, 438, 438, 522, 522, 781, 781, 781, 781, 807, 807, 807, 807, 865, 865, 886, 886, 911, 911, 979, 979], "M": [16, 17, 22, 22, 24, 26, 29, 32, 35, 38, 40, 43, 44, 45, 45, 48, 53, 55, 61, 62, 66, 66, 75, 75, 77, 78, 91, 91, 95, 95, 99, 101, 109, 111, 123, 130, 138, 144, 144, 144, 168, 169, 278, 281, 285, 287, 294, 294, 298, 300, 301, 302, 309, 315, 318, 321, 321, 323, 330, 333, 349, 351, 439, 439, 453, 455, 510, 510, 780, 780, 805, 805, 814, 820, 826, 832, 840, 857, 874, 874, 912, 913, 963, 965], "L": [17, 17, 19, 19, 25, 25, 32, 32, 38, 38, 40, 40, 45, 45, 47, 47, 54, 54, 63, 63, 65, 65, 76, 76, 76, 76, 90, 90, 93, 93, 102, 102, 110, 110, 126, 126, 142, 142, 144, 144, 169, 169, 279, 279, 286, 286, 295, 295, 298, 298, 301, 301, 313, 313, 321, 321, 322, 322, 330, 330, 351, 351, 439, 439, 454, 454, 510, 510, 780, 780, 805, 805, 819, 819, 825, 825, 850, 850, 874, 874, 913, 913, 964, 964]}, "dispersion_cm-1": {"(ζ, 0, 0)": {"ζ = 0": [0, 0, 0, 7, 7, 22, 24, 29, 29, 32, 32, 35, 38, 42, 46, 46, 48, 48, 48, 55, 60, 62, 62, 62, 76, 76, 77, 78, 82, 82, 85, 94, 96, 107, 107, 113, 118, 119, 119, 122, 128, 135, 289, 290, 292, 292, 294, 294, 299, 299, 310, 310, 310, 315, 323, 325, 325, 328, 332, 338, 349, 364, 438, 438, 438, 450, 513, 520, 781, 781, 782, 791, 807, 807, 807, 837, 866, 868, 876, 884, 910, 912, 964, 979], "ζ = 1/4*": [9, 18, 19, 20, 25, 27, 29, 32, 33, 36, 37, 41, 41, 44, 45, 46, 48, 49, 55, 59, 66, 71, 73, 75, 75, 77, 82, 85, 92, 95, 99, 101, 103, 105, 108, 117, 124, 131, 133, 136, 138, 144, 283, 287, 293, 294, 298, 298, 299, 301, 304, 304, 309, 314, 318, 322, 324, 324, 329, 340, 346, 355, 438, 439, 447, 453, 512, 513, 781, 781, 801, 803, 806, 806, 817, 834, 858, 862, 875, 878, 911, 912, 963, 971], "ζ = 1/2": [16, 17, 22, 22, 24, 26, 29, 32, 35, 38, 40, 43, 44, 45, 45, 48, 53, 55, 61, 62, 66, 66, 75, 75, 77, 78, 91, 91, 95, 95, 99, 101, 109, 111, 123, 130, 138, 144, 144, 144, 168, 169, 278, 281, 285, 287, 294, 294, 298, 300, 301, 302, 309, 315, 318, 321, 321, 323, 330, 333, 349, 351, 439, 439, 453, 455, 510, 510, 780, 780, 805, 805, 814, 820, 826, 832, 840, 857, 874, 874, 912, 913, 963, 965]}, "(ζ, ζ, 0)": {"ζ = 0": [0, 0, 0, 7, 7, 22, 24, 29, 29, 32, 32, 35, 38, 42, 46, 46, 48, 48, 48, 55, 60, 62, 62, 62, 76, 76, 77, 78, 82, 82, 85, 94, 96, 107, 107, 113, 118, 119, 119, 122, 128, 135, 289, 290, 292, 292, 294, 294, 299, 299, 310, 310, 310, 315, 323, 325, 325, 328, 332, 338, 349, 364, 438, 438, 438, 450, 513, 520, 781, 781, 782, 791, 807, 807, 807, 837, 866, 868, 876, 884, 910, 912, 964, 979], "ζ = 1/3*": [13, 13, 18, 18, 34, 36, 36, 36, 37, 40, 40, 44, 45, 45, 54, 54, 54, 59, 59, 60, 68, 71, 73, 73, 87, 88, 88, 91, 91, 91, 109, 109, 122, 122, 125, 131, 138, 138, 145, 150, 155, 155, 286, 286, 289, 294, 294, 295, 300, 303, 303, 304, 304, 306, 314, 314, 323, 323, 335, 335, 338, 341, 444, 444, 452, 453, 510, 510, 781, 781, 804, 807, 822, 826, 826, 837, 841, 841, 872, 872, 912, 912, 963, 963], "ζ = 1/2": [16, 17, 22, 22, 24, 26, 29, 32, 35, 38, 40, 43, 44, 45, 45, 48, 53, 55, 61, 62, 66, 66, 75, 75, 77, 78, 91, 91, 95, 95, 99, 101, 109, 111, 123, 130, 138, 144, 144, 144, 168, 169, 278, 281, 285, 287, 294, 294, 298, 300, 301, 302, 309, 315, 318, 321, 321, 323, 330, 333, 349, 351, 439, 439, 453, 455, 510, 510, 780, 780, 805, 805, 814, 820, 826, 832, 840, 857, 874, 874, 912, 913, 963, 965]}, "(0, 0, ζ)": {"ζ = 0": [0, 0, 0, 7, 7, 22, 22, 29, 29, 32, 32, 38, 38, 40, 42, 46, 46, 48, 48, 48, 62, 62, 62, 76, 76, 77, 78, 78, 82, 82, 90, 94, 96, 96, 107, 107, 119, 119, 119, 122, 128, 128, 289, 289, 292, 292, 294, 294, 299, 299, 310, 310, 310, 310, 323, 323, 325, 325, 338, 348, 353, 364, 438, 438, 438, 438, 520, 523, 781, 781, 782, 782, 807, 807, 807, 807, 863, 868, 884, 887, 910, 912, 979, 979], "ζ = 1/4*": [4, 4, 7, 7, 15, 23, 23, 27, 27, 34, 34, 37, 37, 40, 41, 44, 46, 46, 48, 48, 62, 62, 66, 75, 76, 76, 78, 78, 82, 82, 91, 94, 97, 97, 104, 104, 120, 121, 121, 121, 127, 127, 290, 290, 291, 291, 295, 295, 298, 298, 310, 310, 310, 310, 323, 323, 325, 325, 339, 345, 356, 363, 438, 438, 438, 438, 521, 523, 781, 781, 781, 781, 807, 807, 807, 807, 864, 867, 885, 887, 911, 912, 979, 979], "ζ = 1/2": [6, 6, 6, 6, 24, 24, 24, 24, 29, 29, 36, 36, 36, 36, 42, 42, 47, 47, 47, 47, 62, 62, 71, 71, 77, 77, 77, 77, 82, 82, 93, 93, 100, 100, 100, 100, 120, 120, 125, 125, 125, 125, 290, 290, 290, 290, 297, 297, 297, 297, 310, 310, 310, 310, 324, 324, 324, 324, 341, 341, 360, 360, 438, 438, 438, 438, 522, 522, 781, 781, 781, 781, 807, 807, 807, 807, 865, 865, 886, 886, 911, 911, 979, 979]}}, "density_of_states": {"bin_width_cm-1": 50, "percent_of_modes": [19, 18, 12, 2, 0, 9, 14, 1, 3, 2, 2, 0, 0, 0, 0, 3, 7, 4, 2, 2]}, "mean_frequency_cm-1": 306, "mean_frequency_by_element_cm-1": {"Li": 441, "Tl": 43, "Mo": 282, "O": 394}, "debye_temperature_of_the_mean_frequency_K": 588, "widest_gap_cm-1": 257, "branch_groups": [{"branches": 42, "range_cm-1": [0, 169], "kinetic_energy_percent": {"Tl": 43, "O": 39, "Mo": 17}}, {"branches": 20, "range_cm-1": [278, 364], "kinetic_energy_percent": {"O": 86, "Mo": 11}}, {"branches": 4, "range_cm-1": [438, 455], "kinetic_energy_percent": {"Li": 82, "O": 15}}, {"branches": 2, "range_cm-1": [510, 523], "kinetic_energy_percent": {"Li": 91}}, {"branches": 12, "range_cm-1": [780, 887], "kinetic_energy_percent": {"O": 81, "Mo": 19}}, {"branches": 2, "range_cm-1": [910, 913], "kinetic_energy_percent": {"O": 99}}, {"branches": 2, "range_cm-1": [963, 979], "kinetic_energy_percent": {"O": 91}}], "zero_point_energy_meV_per_atom": 57.0, "vibrational_free_energy_meV_per_atom": {"50 K": 55, "100 K": 49, "200 K": 27, "298 K": -3, "600 K": -132, "1000 K": -359}, "vibrational_entropy_J_per_K_mol_atoms": {"50 K": 8.0, "100 K": 15.3, "200 K": 25.7, "298 K": 33.1, "600 K": 48.2, "1000 K": 60.3}, "isochoric_heat_capacity_J_per_K_mol_atoms": {"50 K": 8.7, "100 K": 12.7, "200 K": 17.2, "298 K": 19.8, "600 K": 23.1, "1000 K": 24.2}, "isochoric_specific_heat_at_298_K_J_per_g_K": 0.295, "mean_on_site_force_constant_N_per_m": {"Li": 84, "Tl": 31, "Mo": 951, "O": 235}, "rms_displacement_along_one_axis_at_298_K_Å": null, "rms_displacement_along_one_axis_at_0_K_Å": null, "rms_displacement_by_axis_at_298_K_Å": null}, "ground_state": {"method": "r²SCAN", "program": "dft", "energy_above_hull_meV_per_atom": 0, "magnetic_order": "none"}, "notes_on_the_results": {"notes": ["No mode is imaginary at the wavevectors that were calculated. Between them the interpolation dips to 5i cm⁻¹ in a few modes, which is probably its own error. Calculated directly at q = (1/8, 0, 0), where it gave 4i, the lowest mode is 7 cm⁻¹.", "The mode of 6 cm⁻¹ at A is within the calculation's noise of zero, and so might be imaginary.", "The optical frequencies at Γ are without the shift of the longitudinal modes, which takes none above the highest.", "The zone's boundary is listed only where a wave doubles the cell. The softest mode there has 73% of its kinetic energy on Tl, 15% on Mo and 11% on O, and moves the atoms mostly perpendicular to c. Tl moves furthest.", "The displacements are unsettled and may be far off, and the sums at 50 to 200 K are less sure than the rest, since they rest on the longest waves, which the interpolation makes too soft.", "The dispersion's lines are in the reciprocal axes of the conventional cell, and run from Γ up to the wave that doubles the primitive cell. A point with * is interpolated, which is least sure for the lowest branches, and can make a real mode imaginary. At ζ = 0 the longitudinal modes have their shift for that direction. Here the interpolation may well make the lowest modes too soft."]}, "run_times": {"this_property": ["r²SCAN single point, 2 runs (28 atoms): 25 s (32 k-points) and 59 s (48 k-points) on 4 vCPUs (AMD EPYC).", "r²SCAN single point, 114 runs: from 8 s (28 atoms, 32 k-points) to 3.6 min (224 atoms, 6 k-points) on 16 vCPUs, summing to 1.7 h.", "r²SCAN DFPT permittivity and Born charges with their ground state (28 atoms, 32 k-points, further k-points of its own for the field's response): 18 s on 16 vCPUs (AMD EPYC).", "phonopy, phonon spectrum and thermal properties from given force constants (28 atoms): 5 s on 4 vCPUs (AMD EPYC).", "phonopy, phonon density of states from given force constants (28 atoms): 3 s on 4 vCPUs (AMD EPYC).", "phonopy, phonon dispersion from given force constants (28 atoms): 2 s on 4 vCPUs (AMD EPYC).", "Together these used 27 vCPU-hours."]}}